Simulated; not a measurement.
{"formula": "AuZn6Ga2", "space_group": "Immm", "property": "plasma frequency and Fermi velocity", "method": {"name": "r²SCAN", "program": "The DFT code and BoltzTraP2 26.3.1", "known_error": "In our tests on 28 metals, its plasma frequencies missed the measured ones by 13% in the median and were mostly too high, most of all in the magnets Fe and FeSn, at 1.7 and 2.6 times the measured."}, "notes": ["BoltzTraP2 interpolated the bands from 2714 irreducible k-points. The sums over the Fermi surface are at 300 K, without spin–orbit coupling. The plasma frequency is Drude's, unscreened. All electrons are taken to have one mean free path λ, which isn't calculated. Correlations that make electrons heavier are left out."], "values": {"plasma_frequency_eV": 7.12, "rms_fermi_velocity_1e5_m_per_s": 10.5, "resistivity_times_mean_free_path_1e-16_ohm_m2": 11.0, "lowest_plasma_frequency_eV": 6.8, "highest_plasma_frequency_eV": 7.4, "resistivity_times_mean_free_path_along_best_axis_1e-16_ohm_m2": 10.1, "resistivity_times_mean_free_path_along_worst_axis_1e-16_ohm_m2": 12.5}, "structure": {"cell": {"a": 4.148, "b": 6.058, "c": 12.532}, "sites": [["Au", "2a", 0, 0, 0], ["Zn", "4h", 0, 0.2422, 0.5], ["Zn", "8l", 0, 0.252, 0.1677], ["Ga", "4i", 0, 0, 0.3313]], "relaxed_in": "r²SCAN", "starting_structure": "a calculated one from the Alexandria database"}, "ground_state": {"method": "r²SCAN", "program": "dft", "energy_above_hull_meV_per_atom": 56, "magnetic_order": "none"}, "notes_on_the_results": {"notes": ["The plasma frequency is 7.40 eV along a, 7.14 along b and 6.80 along c, with a root mean square of 7.12. On their own k-mesh, these sums have 0.31 states per eV and atom at the Fermi level.", "The resistivity times λ is 10.1 × 10⁻¹⁶ Ω m² along a, 10.9 along b and 12.5 along c, with a harmonic mean of 11.0.", "The remaining notes are on the crystal's structure and ground state.", "The crystal's relaxation began in space group C2/m with 9 atoms in the primitive cell, and ended within 0.03 Å of the higher symmetry of space group Immm."]}, "run_times": {"this_property": ["r²SCAN single point with band energies, 10 runs (9 atoms, 324 k-points): from 7 s (bands at 138 k-points) to 22 s (bands at 320 k-points) on 16 vCPUs, summing to 2.6 min.", "BoltzTraP2, band interpolation and Boltzmann transport, 4 runs (9 atoms, 7 bands): from 12 s (358 irreducible k-points) to 47 s (2,714 irreducible k-points) on 4 vCPUs (AMD EPYC), summing to 88 s.", "Together these used 48 vCPU-minutes."]}}